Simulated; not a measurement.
{"formula": "Ac2OsO6", "space_group": "P2_1/c", "property": "refractive index and optical absorption", "method": {"name": "r²SCAN by independent particles, moved to HSE06's gap, without excitons, local fields, phonons or spin–orbit coupling", "program": "dft", "known_error": "We have no test on magnets, and in our tests on 54 other crystals with direct gaps over 1.2 eV, it missed the refractive index measured below the gap by 3% on average."}, "notes": ["Spin–orbit coupling, which is left out, may change the gap and this spectrum.", "The onsets share the error of HSE06's gap. In our one test on a magnet of a 4d or 5d metal HSE06's gap was about 2 eV wider than the measured one, and in 44 magnetic insulators of 3d metals it missed by 0.7 eV on average.", "Coordinates of k are in the reciprocal axes of the conventional cell.", "The remaining notes are on the crystal's structure and ground state.", "The magnetic orders were compared without spin–orbit coupling, which is strong on Os, and can change which is lowest.", "r²SCAN can choose the wrong magnetic order, or give one to a crystal that really has none."], "caution": "Some of these results are doubtful; see the notes after them.", "values": {"refractive_index_at_long_wavelengths": 2.28, "electronic_permittivity": 5.18, "refractive_index_at_589_nm": 2.4, "refractive_index_at_589_nm_by_polarisation": {"at 16° from a": 2.26, "along b": 2.31, "at 48° from c": 2.62}, "birefringence_at_long_wavelengths": 0.241, "birefringence_at_589_nm": 0.352, "abbe_number": null, "onset_of_direct_absorption_at_1_per_μm_eV": 1.61, "onset_above_band_gap_eV": 0.08, "onset_of_direct_absorption_at_10_per_μm_eV": 1.67, "direct_absorption_at_589_nm_per_μm": 0.19, "efficiency_of_an_ideal_solar_cell_0.5_μm_thick_by_direct_absorption_percent": 20.4}, "structure": {"cell": {"a": 5.666, "b": 6.532, "c": 9.118, "beta": 122}, "sites": [["Ac", "4e", 0.2865, 0.0909, 0.7469], ["Os", "2a", 0, 0, 0], ["O", "4e", 0.1165, 0.0449, 0.234], ["O", "4e", 0.1886, 0.7416, 0.0603], ["O", "4e", 0.3385, 0.1452, 0.0457]], "relaxed_in": "r²SCAN", "starting_structure": "a calculated one from the Alexandria database"}, "ground_state": {"method": "r²SCAN", "program": "dft", "energy_above_hull_meV_per_atom": 6, "magnetic_order": "antiferromagnetic"}, "notes_on_the_results": {"notes": ["Every transition is moved up by 1.16 eV, which makes the least direct gap 1.57 eV, as in HSE06. The band gap in HSE06 is 1.53 eV, and without phonons nothing is absorbed between the two.", "The transition across r²SCAN's least direct gap, at the zone-boundary point k = (0.5, 0.5, −0.5), is forbidden or nearly so: its Kane energy 2|p|²/m is under 0.01 eV. No transition at that point up to 3.0 eV higher has a mean Kane energy of 1 eV.", "The polarisations' onsets lie close together: their spread, from where one reaches 1 per μm to where all do, is 0.04 eV.", "Up to 9 eV, the mean ε₂, smoothed by 0.1 eV, has peaks of 2.3 at 1.7 eV, 1.8 at 2.6 eV, 6.1 at 4.5 eV and 4.7 at 8.6 eV.", "Light of 589 nm lies above the direct gap, so the index there is the real part of a complex one, which we haven't tested and which can change fast with the wavelength. The mean index rises by 0.4445 from 656 to 486 nm, for an Abbe number of 3.2, which doesn't count, since the crystal absorbs at or near those wavelengths.", "Sunlight (AM1.5G) offers 28.1 mA/cm² above the band gap of 1.53 eV, of which a film 500 nm thick on a mirror, with no reflection at its front, absorbs 18.2. With only the radiative loss of a perfect absorber with that gap, a film's efficiency would be 20.4%. That is as uncertain as the absorption near the edge.", "The shift exceeds the gap that it corrects, so the strength of the absorption near the edge is uncertain. Where that absorption is strong, the index is uncertain too, even at long wavelengths. In a magnet one shift for all transitions is crude, and those within an ion's own shell, which colour many such crystals, are missing. If p, d or f levels of Os form a band edge, spin–orbit coupling mixes them, which can brighten a weak or forbidden transition, though not one that parity forbids.", "HSE06 can hold up moments and open a false gap in a compound of a 4d or 5d metal that is really a metal, as many ruthenates and molybdates are.", "The remaining notes are on the crystal's structure and ground state.", "Without a U, the gap in r²SCAN of a compound with moments on an open d shell can be several times too narrow."]}, "run_times": {"this_property": ["HSE06 single point with band energies (18 atoms, 30 k-points, bands at 6 k-points, spin-polarised): 71 s on 32 vCPUs (AMD EPYC).", "r²SCAN single point with independent-particle optics, 2 runs (18 atoms, 126 k-points, spin-polarised): 1.8 min (1 k-point for the optics, 80 empty bands) and 35 min (117 empty bands, k·p interpolation between the k-points) on 16 vCPUs (Intel Xeon).", "Together these used 10 vCPU-hours."]}}